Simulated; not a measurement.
{"property": "binding energies and charge levels of a defect pair", "host": "wurtzite GaN", "formula": "GaN", "space_group": "P6_3mc", "defect": "F on a site of N next to an interstitial F", "symbol": "F_N–F_i", "method": "The defects' values and the gaps are calculated by DFT, and not measured. The main ones are the hybrid HSE06's, with r²SCAN's beside them where those were obtained. The program is the DFT code, a plane-wave PAW code, at 420 eV, with one mean-value k-point in each supercell. In every functional the cell is held at r²SCAN's lattice, and the host's sites and the distances between them are r²SCAN's. At each charge r²SCAN relaxed many starts in the small cell (sites, bonds made or broken, spins and random moves), and the best of those in the main cell. HSE06 then relaxed the best few at the charges that might be stable, with further starts where a carrier might settle on one atom. Charged cells have Kumagai and Oba's correction (Phys. Rev. B 89, 195205), by our own code, with the static permittivity. Band edges are the perfect crystal's in the same functional, a hybrid's from a coarse mesh plus r²SCAN's change to a fine one, and they aren't shifted to the measured gap. As a check of the size, r²SCAN's lowest structures were relaxed again in the large cell. There is no spin–orbit coupling, dispersion term or vibrational energy. Each run's spin is collinear and fixed. Open shells with no net spin were tried only on dangling bonds in a covalent crystal, or where some moments had turned over by themselves. Holes on separate anions were mostly tried only with parallel spins, so their net spin is undecided.", "known_error": "Against 60 measured levels of pairs, most of them in Si and none a deep one in an oxide, this method's HSE06 missed by 0.09 eV on average and by at most 0.42, so close levels or spins may be in the wrong order, and 14 of the 60 came out metastable or at or beyond a band's edge. Against 18 measured binding energies HSE06 missed by 0.21 eV on average and by at most 0.74, nearly always binding too strongly. Other functionals' values weren't checked against measurements. Levels in wide-gap oxides and nitrides are probably less sure, since they move with the share of exact exchange. The large cell moved about 95% of r²SCAN's levels and bindings by 0.09 eV or less, though it tends to move a layered host's further. Searching 61 defects again, with three times the random moves, found a lower state in HSE06 for 5 of them, by 0.2 to 0.5 eV, and at 7 of 183 stable charges.", "definitions": "The two parts are nearest neighbours of their kinds of site, and an interstitial lies beside its partner or on an atom beside it. A binding energy is the separate parts' energy less the pair's, so it's positive where they attract. At a fixed charge the parts share it in the cheapest way that their counted states allow, which may leave a hole (h⁺) or an electron (e⁻) to the crystal. At a given Fermi level each has its own stable charge, and electrons come and go at that level. A neutral defect is the lowest of its neutral state and its charged ones with their carriers given to the crystal, at the band's edge or self-trapped. Each charge has the lowest sites, shape and spin that were found for it, so a level may join states on unlike sites. Levels are thermodynamic. Stable charges, structures and unlabelled values are HSE06's. A level at or just beyond an edge is of a localised state, and may lie inside the real gap, above all where HSE06's is too narrow. Another functional's values are for the same charges, from its own valence band, and may lie outside its own gap. They're left out where no such state was obtained in it, or its lowest isn't counted. A state isn't counted if a carrier has over 30% of its weight spread on the far half of the atoms, so shallow, hydrogen-like levels are missing, and such a donor or acceptor shows as charged across the gap. Nor is one in which the host breaks down at an extreme charge, by joining its anions with more holes than the parts bring or by further atoms leaving their sites, though most that have a milder charge's shape do count, as do most pairs with v_O at +2. Such states weren't searched in full. A state's energy is its cell's less the perfect cell's, with its electrons exchanged at the valence band's top and no reservoir for its atoms. Its nearest atoms are in Å from its middle. An atom's moment is the spin in its share of the cell, which can be a neighbour's dangling bond's. A small v is a vacancy.", "band_gap_eV": {"HSE06": 3.2, "r2SCAN": 2.35}, "binding_energies": {"at_fixed_charge": [{"reaction": "F_N(+2) + F_i(-1) → F_N–F_i(+1)", "binding_eV": {"HSE06": 2.83, "r2SCAN": 2.77, "r2SCAN_in_the_large_cell": 2.77}}], "by_fermi_level_in_HSE06": [{"fermi_level": "the valence band's top", "reaction": "F_N(+2) + F_i(+1) + 2 e⁻ → F_N–F_i(+1)", "binding_eV": {"HSE06": 1.37}}, {"fermi_level": "mid-gap", "reaction": "F_N(+2) + F_i(-1) → F_N–F_i(+1)", "binding_eV": {"HSE06": 2.83}}, {"fermi_level": "the conduction band's bottom", "reaction": "F_N(0) + F_i(-1) → F_N–F_i(+1) + 2 e⁻", "binding_eV": {"HSE06": 1.8}}], "between_neutral_defects_in_HSE06": {"binding_eV": {"HSE06": 4.33}, "with_their_carriers_in_the_crystal": ["F_N–F_i(+1)"]}}, "stable_charges_in_HSE06": [1], "charge_transition_levels": [], "parts_alone": {"F_N": {"stable_charges_in_HSE06": [2, 0], "charge_transition_levels": [{"transition": "(+2/0)", "above_valence_band_eV": {"HSE06": 2.68, "r2SCAN": 2.09, "r2SCAN_in_the_large_cell": 2.09}, "below_conduction_band_in_HSE06_eV": 0.51}], "levels_of_metastable_charges_between": [{"transition": "(+2/+1)", "above_valence_band_eV": {"HSE06": 2.89, "r2SCAN": 2.27, "r2SCAN_in_the_large_cell": 2.28}, "below_conduction_band_in_HSE06_eV": 0.31}, {"transition": "(+1/0)", "above_valence_band_eV": {"HSE06": 2.48, "r2SCAN": 1.91, "r2SCAN_in_the_large_cell": 1.91}, "below_conduction_band_in_HSE06_eV": 0.72}]}, "F_i": {"stable_charges_in_HSE06": [1, -1], "charge_transition_levels": [{"transition": "(+1/-1)", "above_valence_band_eV": {"HSE06": 0.73, "r2SCAN": 0.1, "r2SCAN_in_the_large_cell": 0.1}, "below_conduction_band_in_HSE06_eV": 2.47}], "levels_of_metastable_charges_between": [{"transition": "(+1/0)", "above_valence_band_eV": {"HSE06": 0.78, "r2SCAN": 0.05, "r2SCAN_in_the_large_cell": 0.05}, "below_conduction_band_in_HSE06_eV": 2.42}, {"transition": "(0/-1)", "above_valence_band_eV": {"HSE06": 0.67, "r2SCAN": 0.16, "r2SCAN_in_the_large_cell": 0.14}, "below_conduction_band_in_HSE06_eV": 2.52}]}}, "states": [{"method": "HSE06", "charge": 1, "stable_for_fermi_levels_eV": [0.0, 3.2], "net_spin_μB": 0, "structure": "One F lies between the sites, with 2 Ga at 1.92 to 1.93 Å and 1 F at 2.12 Å. One F lies between the sites, with 2 Ga at 1.85 to 1.90 Å and 1 F at 2.12 Å. A 4-fold site of N is empty, 1.05 Å from the F and 1.14 Å from the F. Those two atoms are 2.12 Å apart.", "energy_eV": {"HSE06": -1232.1}, "of_which_Kumagai_Oba_correction_eV": 0.205, "nearest_atoms": ["F -0.87 0.06 -0.59", "F 0.85 -0.23 0.62", "Ga 1.97 1.24 0.77", "Ga 0.04 -1.95 0.71", "Ga -0.06 0.18 -2.33", "Ga -1.86 1.18 0.63", "N -3.32 0.17 -0.04", "N -1.66 1.13 -2.74", "N 1.67 1.14 2.65", "N 3.33 0.18 -0.04", "N 0.00 -1.73 2.61", "N 1.64 -2.67 -0.04", "Ga 0.05 0.15 3.16"]}, {"method": "HSE06", "charge": 0, "stable_for_fermi_levels_eV": null, "net_spin_μB": 1, "structure": "One F lies between the sites, with 4 Ga at 1.89 to 2.45 Å, 1 F at 2.16 Å and 1 N at 2.42 Å. One F lies 0.97 Å from a 4-fold site of N, with 2 Ga at 1.86 to 1.94 Å and 1 F at 2.16 Å. Those two atoms are 2.16 Å apart. Its largest moments, in μB, are 0.33 on Ga.", "energy_eV": {"HSE06": -1228.171}, "of_which_Kumagai_Oba_correction_eV": 0}, {"method": "HSE06", "charge": -1, "stable_for_fermi_levels_eV": null, "net_spin_μB": 0, "structure": "One F lies between the sites, with 5 Ga at 1.96 to 2.50 Å, 1 F at 2.18 Å and 2 N at 2.36 to 2.40 Å. One F lies between the sites, with 5 Ga at 1.98 to 2.50 Å, 1 F at 2.18 Å and 2 N at 2.37 to 2.40 Å. A 4-fold site of N is empty, 1.48 Å from the F and 1.45 Å from the F. Those two atoms are 2.18 Å apart.", "energy_eV": {"HSE06": -1225.108}, "of_which_Kumagai_Oba_correction_eV": 0.106}], "search": {"charges_tried": [-1, 0, 1, 2, 3], "r2SCAN_relaxations_in_the_small_cell": 356, "r2SCAN_relaxations_in_the_main_cell": 28, "HSE06_relaxations": 5}, "host_crystal": {"lattice": "relaxed in r²SCAN", "primitive_cell_Å": ["3.1830 0.0000 0.0000", "-1.5915 2.7566 0.0000", "0.0000 0.0000 5.1833"], "atoms_Å": ["Ga 0.0000 1.8377 0.0001", "Ga 1.5915 0.9189 2.5917", "N 0.0000 1.8377 1.9530", "N 1.5915 0.9189 4.5447"], "static_permittivity_in_r2SCAN_xx_yy_zz": [9.6, 9.6, 10.6], "supercells": {"small": {"atoms": 72, "nearest_image_Å": 9.9}, "main": {"atoms": 156, "nearest_image_Å": 12.6, "matrix": [[3, -1, 1], [-2, -3, 2], [1, -2, -2]], "k_point": [0.23, 0.27, 0.25]}, "large": {"atoms": 312, "nearest_image_Å": 16.4}}}, "notes_on_the_results": {"notes_with_values_in_HSE06_unless_they_name_another_method": ["In r²SCAN, at some Fermi levels, the atoms of F_i are lower as another defect of charge +2, which isn't counted. There: One N lies between the sites, with 1 N at 1.38 Å and 2 Ga at 1.82 to 2.11 Å. One F lies 0.53 Å from a 4-fold site of N, with 4 Ga at 2.00 to 2.55 Å and 1 N at 2.40 Å. Those two atoms are 2.40 Å apart. Of the host's other atoms, these have drawn apart: N–Ga from 1.95 to 2.65 Å. Its largest moments, in μB, are 0.63 on N and 0.22 on N."]}, "run_times": ["search of many r²SCAN relaxations, four at a time, in the small cell, 9 runs (72 to 73 atoms): 642 to 1,386 s each on 16 vCPUs (AMD EPYC).", "r²SCAN relaxation, in the main cell, 29 runs: 49 to 450 s each on 8 vCPUs (AMD EPYC).", "HSE06 band edges, in the primitive cell (4 atoms): 11 s on 32 vCPUs (AMD EPYC).", "r²SCAN band edges, in the primitive cell, 2 runs (4 atoms): 6 to 9 s each on 32 vCPUs (AMD EPYC).", "HSE06 relaxation, in the main cell, 6 runs: 6 to 18 s each on one H100.", "r²SCAN relaxation, in the large cell: 58 s on 32 vCPUs (AMD EPYC).", "r²SCAN relaxation, in the large cell: 5 s on one H100."]}